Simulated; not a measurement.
{"formula": "SrLaCoO4", "space_group": "I4mm", "property": "lattice thermal conductivity", "of": {"temperature_K": 600}, "method": {"name": "the phonons' Boltzmann equation with three-phonon, four-phonon and isotope scattering, and wave-like tunnelling between branches, on forces from r²SCAN+U", "program": "The DFT code, phono3py 4.13 and FourPhonon 1.3, with our own scripts for the force constants", "known_error": "In our test of r²SCAN near 300 K on 7 crystals with such strongly damped phonons, it was typically a factor of 1.4 from the measured value, and mostly too low."}, "notes": ["The crystal is taken as perfectly ordered, and any mixing of its elements on one kind of site, as in a solid solution, would usually lower the conductivity, and greatly if their masses differ widely.", "The conductivity is a mean over directions, for the perfect lattice as it is at 0 K, whether or not that survives to this temperature.", "The force constants were fitted to the forces in 148 randomly displaced supercells, with Born charges found by perturbation theory with r²SCAN+U.", "The strongest bonds set the cubic forces' share, which says little of a loosely held atom.", "The carriers' medians are weighted by the heat that each mode carries, and that of the free path needn't be the product of the other two. These medians follow whichever modes still carry the heat, so more scattering can raise them.", "Branches are counted from the lowest at each wavevector.", "The phonons' mesh has 1,690 wavevectors, and a listed mode's share of the heat is that of all its equivalent wavevectors together. The modes nearest Γ also stand for the longer waves that the mesh misses, so their shares, and those of the lowest frequencies, depend on the mesh.", "Tunnelling between branches is in the conductivity, and is left out of the shares of the heat and of the medians.", "An element's sites are numbered in the order in which the structure lists them.", "Wavevectors q are in the reciprocal axes of the conventional cell.", "The remaining notes are on the crystal's structure and ground state.", "In a compound of low-spin Fe, Co or Ni without moments, the gap in r²SCAN+U can be too wide as well as too narrow."], "caution": "Some of these results are doubtful; see the notes after them.", "structure": {"cell": {"a": 3.801, "c": 12.308}, "sites": [["Sr", "2a", 0, 0, 0], ["La", "2a", 0, 0, 0.2797], ["Co", "2a", 0, 0, 0.6352], ["O", "2a", 0, 0, 0.4755], ["O", "2a", 0, 0, 0.7988], ["O", "4b", 0, 0.5, 0.1455]], "relaxed_in": "r²SCAN+U (U = 2.3 eV on Co)", "starting_structure": "a calculated one from the Materials Project"}, "values": {"conductivity_W_per_m_K": 3.7, "conductivity_by_axis_W_per_m_K": {"a": 3.9, "b": 3.9, "c": 3.3}, "isotopically_pure_conductivity_W_per_m_K": 3.7, "conductivity_in_100_nm_grains_W_per_m_K": 2.9, "conductivity_by_axis_within_one_100_nm_grain_W_per_m_K": {"a": 3.1, "b": 3.1, "c": 2.5}, "frequency_below_which_heat_is_carried_in_100_nm_grains_cm-1": {"50%": 92, "90%": 375}, "percent_of_heat_by_the_lowest_three_branches_in_100_nm_grains": 62, "lattice_thermal_diffusivity_mm2_per_s": 1.2, "isochoric_heat_capacity_MJ_per_m3_K": 3.08, "heat_carriers": {"median_free_path_nm": 18, "median_speed_km_per_s": 3.4, "median_lifetime_ps": 4.0, "percent_of_heat_capacity_that_carries_half_the_heat": 0.69}, "frequency_below_which_heat_is_carried_cm-1": {"50%": 69, "90%": 282}, "percent_of_heat_by_frequency_cm-1": {"0 to 50": 30, "50 to 100": 35, "100 to 150": 12, "150 to 200": 6, "200 to 250": 4, "250 to 300": 3, "300 to 350": 1, "350 to 400": 2, "400 to 450": 2, "over 450": 5}, "percent_of_heat_by_branch": {"1": 21, "2": 25, "3": 25, "4": 2, "5": 8, "6": 1, "7 to 21": 18}, "modes_that_carry_the_most_heat": [{"branch": 3, "at": "q = (1/13, 0, 1/5)", "equivalent_wavevectors": 8, "frequency_cm-1": 57, "speed_km_per_s": 6.5, "lifetime_ps": 12, "percent_of_heat": 5.5}, {"branch": 3, "at": "q = (1/13, 0, 0)", "equivalent_wavevectors": 4, "frequency_cm-1": 46, "speed_km_per_s": 6.7, "lifetime_ps": 17, "percent_of_heat": 5.3}, {"branch": 1, "at": "q = (1/13, 0, 1/5)", "equivalent_wavevectors": 8, "frequency_cm-1": 30, "speed_km_per_s": 3.4, "lifetime_ps": 20, "percent_of_heat": 2.5}, {"branch": 3, "at": "q = (1/13, 1/13, 1/5)", "equivalent_wavevectors": 8, "frequency_cm-1": 69, "speed_km_per_s": 5.9, "lifetime_ps": 6.9, "percent_of_heat": 2.4}, {"branch": 1, "at": "q = (1/13, 0, 0)", "equivalent_wavevectors": 4, "frequency_cm-1": 23, "speed_km_per_s": 3.5, "lifetime_ps": 28, "percent_of_heat": 2.4}, {"branch": 3, "at": "q = (0, 0, 1/5)", "equivalent_wavevectors": 2, "frequency_cm-1": 37, "speed_km_per_s": 6.8, "lifetime_ps": 19, "percent_of_heat": 2.2}, {"branch": 2, "at": "q = (1/13, 0, 0)", "equivalent_wavevectors": 4, "frequency_cm-1": 24, "speed_km_per_s": 3.4, "lifetime_ps": 27, "percent_of_heat": 2.2}, {"branch": 2, "at": "q = (1/13, 0, 1/5)", "equivalent_wavevectors": 8, "frequency_cm-1": 34, "speed_km_per_s": 3.9, "lifetime_ps": 13, "percent_of_heat": 2.1}], "heat_capacity_weighted_anharmonic_linewidth_percent_of_frequency": 5.1, "cubic_forces_at_classical_thermal_displacements_percent_of_harmonic": 19, "four_phonon_percent_of_heat_carrying_phonons_scattering": 10, "tunnelling_percent_of_conductivity": 13}, "ground_state": {"method": "r²SCAN+U", "program": "dft", "energy_above_hull_meV_per_atom": 6, "magnetic_order": "none"}, "notes_on_the_results": {"notes": ["The conductivity would be 11% higher without four-phonon scattering, and unchanged in the relaxation-time approximation.", "Our own correction for the longest sound waves, which phono3py's mesh samples poorly, gives 11% of the conductivity.", "The grains' walls are taken to scatter every phonon. The conductivity in grains includes 0.48 W/(m K) of tunnelling, which was calculated again with the walls' scattering added to the modes' widths. The values by axis within one grain include tunnelling.", "Tunnelling isn't calculated again for the mean values without four-phonon scattering and with one isotope of each element, but is held at 0.48 W/(m K).", "By the fitted force constants, the lowest optical mode at Γ is 119 cm⁻¹, moving the atoms mostly perpendicular to c, with 50% of its kinetic energy on La and 46% on Sr; and the lowest mode of the waves that double the cell, at the zone-boundary point q = (0, 0, 1), is 74 cm⁻¹, moving the atoms mostly perpendicular to c, with 58% of its kinetic energy on La, 15% on O (11% on O3), 15% on Co and 12% on Sr. A mode can be low because its atoms are heavy, so these shares needn't show which atom is held most loosely.", "At 600 K its phonons are strongly damped. Heat then also shifts their frequencies, which is left out, and can change the value by a third or more.", "A separate calculation of its harmonic spectrum, by frozen waves, found no imaginary mode at its own wavevectors.", "The remaining notes are on the crystal's structure and ground state.", "The crystal lies 6 meV per atom above another structure of this formula, one from our own calculations in space group C2/m."]}, "run_times": {"this_property": ["Drawing of randomly displaced supercells: 2 s on 4 vCPUs (AMD EPYC).", "r²SCAN+U single point, 142 runs: from 9 s (21 atoms, 18 k-points) to 33 s (35 atoms, 15 k-points) on 4 vCPUs (AMD EPYC), summing to 45 min.", "r²SCAN+U single point, 10 runs: from 7 s (35 atoms, 20 k-points) to 18 s (35 atoms, 36 k-points) on 16 vCPUs (AMD EPYC), summing to 2.0 min.", "r²SCAN+U DFPT permittivity and Born charges with their ground state (7 atoms, 147 k-points, further k-points of its own for the field's response): 41 s on 4 vCPUs (AMD EPYC).", "phono3py and FourPhonon, phonon Boltzmann transport with three-phonon scattering and randomly sampled four-phonon processes, after a fit of force constants to given forces (7 atoms, 1,690 three-phonon q-points): 4.6 min on 16 vCPUs (AMD EPYC).", "Together these used 4.8 vCPU-hours."]}}